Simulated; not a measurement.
{"material": "amorphous SiO₂/largely crystalline HfO₂ with an oxide layer of 75% Ge and 25% Ba", "family": "dipole layers between amorphous silica and largely crystalline hafnia", "design": {"dopant": "Ba", "codopant": "Ge", "share": 75}, "added_cations_1e14_per_cm2": {"Ba": 1.81, "Ge": 5.44}, "method": "Learned potentials made this structure. NEP89 quenched the two films, and PET-MAD relaxed them, and then, with every mass set to 25 u, melted the middle of the stack at 5000 K, held it at 3200 K for 4.5 ps, cooled it to 1400 K in 9 ps and then to 100 K, and relaxed it. r²SCAN at 500 eV (PAW, Γ point, dipole correction) then relaxed it for up to 12 steps, towards 0.12 eV/Å. Atoms tagged 0 stayed where the potentials put them, and those tagged 2 moved as one body. The undoped stacks' and crystalline oxides' values were calculated beforehand in the DFT code, with the same PAW files. A threshold shift is the vacuum step of a blank, which is the same stack with a layer of HfO₂, less this stack's.", "check_against_measurements": "This method missed its check: for six elements, differences between mean shifts were 0.32 V off, where 0.25 was allowed and predicting no change gives 0.44. That supports a large change's direction, and not its size. The other quantities are unchecked. No measured shift was compared for Ba. No measured shift was compared for Ge.", "limits": "There is no silicon channel, gate metal or fixed charge, and the layer was put at the interface by hand. The potentials have no explicit long-range electrostatics. PET-MAD's energies favour large dipoles more than r²SCAN's do, so it probably exaggerates differences between layers. The slab's free faces can set its gap. The melt's height is fixed by an assumed volume for each oxide, which the added thickness mostly repeats.", "note": "This is one small glass. Its step scatters from glass to glass by 0.6 to 1.2 V, depending on the layer, so only the mean of many is a prediction. A state's shares are as the DFT code divides it among the atoms, and another division would give other shares.", "zero_of_the_shifts": "The blank only adds HfO₂ to HfO₂, which should shift nothing, yet its vacuum step lies 0.26 ± 0.05 V from that of the stack with no layer, for an unknown cause. So the zero of these shifts is unsure by about that much, and those from the blank were mostly more negative than the measured ones.", "threshold_shift_of_all_cells_V": {"mean": -0.513, "standard_error": 0.077, "cells": 126, "mean_from_the_stack_with_no_layer": -0.243}, "r2SCAN": {"vacuum_step_hafnia_less_silica_eV": -0.444, "slab_gap_eV": 3.228, "highest_filled_state_shares": {"Si": 0.0, "O": 0.95, "Hf": 0.04, "Ba": 0.01, "Ge": 0.01}, "lowest_empty_state_shares": {"Si": 0.06, "O": 0.61, "Hf": 0.03, "Ba": 0.03, "Ge": 0.27}, "threshold_shift_V": -0.717, "largest_force_left_eV_per_angstrom": 0.117, "dopants": {"Ba": {"effective_coordination_number": 6.43, "oxygen_bond_angstrom": 2.773, "share_of_its_oxygens_on_Si": 0.5, "share_of_its_oxygens_on_Hf": 0.44}, "Ge": {"effective_coordination_number": 4.11, "oxygen_bond_angstrom": 1.773, "share_of_its_oxygens_on_Si": 0.43, "share_of_its_oxygens_on_Hf": 0.38}}, "Si_O_Si_bridges": 43, "oxygens_on_one_Si": 10, "O_O_bonds": 0}, "structure_from_the_learned_potentials": {"cell_angstrom": [10.5, 10.5, 30.0], "elements": "Si Si O O Si O Si O Si Si O O O O O O Si O O Si O O Si O O O O O Si O O O O Si O O Si Si O O Si O Si Si O O Si Si O O O O O O Si O O O O O O O Si O O Si O Si Si O O Si O O O O O O Hf O Hf O O O Hf O O O O O O O Hf O O Hf O O O Hf O Hf Hf Hf Hf O Hf O Hf Hf O Hf O O O O O Hf O O Hf Hf O O Hf Hf O O O O O O O O O Hf Hf O O O Hf O Hf Hf O Ba O Ge O O O O O O O Ge Ba O O Ge O O Ge O Ge Ge", "tags": "0101000011100001110111100100111111100110000111000101011000111001111011102221111221112111112212221111212212212112212121122121211112111222112111121111111111111111111111", "positions_angstrom": [[4.026, 0.804, 6.361], [7.676, 1.678, 12.544], [7.85, 9.579, 5.515], [8.028, 6.59, 10.097], [6.425, 9.243, 6.273], [7.815, 1.216, 8.729], [9.622, 6.257, 6.19], [5.628, 2.714, 9.008], [4.592, 7.537, 11.622], [2.723, 2.631, 10.817], [1.647, 5.619, 11.641], [0.784, 2.546, 5.67], [5.471, 4.987, 5.721], [0.204, 5.222, 5.49], [9.85, 6.064, 7.809], [3.738, 6.881, 10.382], [7.225, 2.544, 9.466], [2.162, 9.963, 9.834], [6.724, 6.075, 7.782], [7.193, 5.491, 9.211], [10.454, 4.477, 9.999], [3.52, 3.963, 10.341], [0.578, 4.396, 11.487], [9.876, 7.841, 5.843], [8.093, 5.905, 5.681], [4.16, 1.98, 14.312], [2.8, 4.302, 5.609], [1.184, 4.244, 7.683], [7.704, 7.968, 10.949], [7.6, 2.31, 11.047], [1.477, 6.452, 9.164], [2.171, 1.992, 9.464], [1.564, 1.596, 14.496], [4.744, 4.08, 9.294], [5.779, 5.148, 9.95], [3.598, 0.368, 7.894], [8.024, 10.09, 8.638], [2.139, 6.767, 10.58], [6.159, 7.742, 11.39], [4.524, 2.376, 6.205], [1.084, 0.961, 5.973], [5.212, 10.276, 5.889], [9.383, 9.387, 6.085], [9.081, 9.418, 13.321], [9.928, 4.683, 12.552], [3.833, 1.758, 11.616], [1.238, 4.073, 6.071], [2.177, 0.593, 8.683], [4.113, 4.438, 7.862], [5.231, 3.71, 12.651], [6.049, 7.687, 5.874], [4.175, 6.478, 12.85], [2.629, 0.649, 5.492], [8.029, 9.31, 10.067], [2.729, 2.648, 14.864], [6.734, 9.429, 7.875], [9.28, 9.691, 7.69], [1.032, 0.646, 7.561], [7.891, 3.998, 9.055], [1.422, 3.043, 11.697], [1.614, 8.077, 11.387], [10.432, 10.447, 5.392], [4.257, 4.004, 6.304], [8.572, 9.168, 14.851], [8.119, 2.818, 13.647], [2.441, 9.518, 11.383], [2.844, 8.998, 14.43], [0.467, 5.274, 8.703], [4.822, 2.131, 12.835], [7.662, 5.705, 13.767], [3.975, 9.032, 11.737], [6.55, 6.152, 6.188], [5.38, 9.823, 23.796], [7.845, 8.404, 22.454], [2.83, 9.946, 23.91], [7.518, 6.4, 16.426], [1.98, 0.11, 12.429], [0.091, 1.307, 21.894], [2.421, 10.279, 18.096], [10.353, 9.974, 23.953], [9.681, 1.4, 23.6], [6.627, 8.254, 18.376], [0.047, 8.202, 21.837], [8.693, 0.586, 16.939], [9.448, 4.737, 23.467], [6.454, 6.576, 20.321], [2.879, 3.055, 16.384], [3.844, 6.795, 19.849], [1.127, 1.323, 18.261], [0.09, 4.858, 21.823], [2.941, 6.604, 23.837], [7.87, 4.552, 22.283], [2.544, 3.061, 18.458], [0.445, 3.063, 23.746], [8.314, 6.43, 23.927], [6.601, 10.008, 22.227], [4.177, 3.137, 20.068], [9.081, 10.212, 19.663], [5.311, 4.929, 21.857], [10.251, 8.458, 19.574], [5.409, 1.348, 21.991], [5.114, 8.33, 19.697], [4.085, 8.286, 23.348], [1.774, 3.059, 22.221], [10.217, 4.699, 19.749], [2.597, 8.313, 21.934], [1.486, 10.01, 22.303], [9.131, 6.697, 19.821], [4.136, 1.1, 23.6], [10.327, 1.323, 19.804], [1.199, 6.374, 19.919], [9.507, 8.079, 23.504], [0.254, 6.489, 23.809], [6.286, 4.828, 18.444], [2.675, 4.851, 21.993], [6.529, 1.535, 18.732], [5.662, 1.79, 24.608], [4.895, 5.024, 19.822], [9.12, 5.12, 17.919], [8.532, 3.009, 24.309], [6.81, 6.378, 22.41], [2.422, 6.723, 18.292], [7.92, 0.92, 22.879], [9.247, 2.981, 19.883], [4.204, 4.987, 23.502], [7.558, 6.409, 18.452], [3.387, 4.904, 18.3], [1.087, 10.073, 20.298], [1.346, 3.104, 20.215], [3.361, 3.064, 23.671], [1.344, 8.503, 18.334], [3.228, 0.018, 16.372], [3.752, 1.487, 18.3], [5.433, 6.816, 23.784], [2.614, 1.195, 22.079], [1.568, 6.514, 22.239], [7.37, 10.224, 18.21], [6.371, 10.058, 20.226], [5.893, 4.342, 24.288], [5.972, 10.217, 16.699], [4.52, 9.1, 15.91], [3.864, 9.932, 19.602], [4.963, 1.234, 19.877], [6.722, 2.857, 23.369], [8.574, 8.222, 12.308], [1.346, 6.937, 14.036], [5.68, 7.857, 14.724], [4.371, 4.899, 13.606], [9.197, 8.579, 17.666], [0.719, 9.898, 15.914], [0.181, 9.302, 13.454], [3.866, 8.047, 17.503], [2.796, 4.161, 14.019], [6.151, 1.23, 12.893], [5.27, 8.369, 21.736], [10.434, 5.034, 16.778], [5.799, 2.629, 16.594], [8.601, 0.369, 12.717], [0.77, 4.075, 17.989], [1.591, 10.278, 14.238], [1.117, 6.306, 16.606], [9.964, 4.48, 15.186], [6.574, 6.426, 15.029], [5.318, 5.099, 15.063], [9.527, 9.686, 16.289], [8.811, 4.411, 13.857]]}, "structure_after_r2SCAN": {"cell_angstrom": [10.5, 10.5, 30.0], "elements": "Si Si O O Si O Si O Si Si O O O O O O Si O O Si O O Si O O O O O Si O O O O Si O O Si Si O O Si O Si Si O O Si Si O O O O O O Si O O O O O O O Si O O Si O Si Si O O Si O O O O O O Hf O Hf O O O Hf O O O O O O O Hf O O Hf O O O Hf O Hf Hf Hf Hf O Hf O Hf Hf O Hf O O O O O Hf O O Hf Hf O O Hf Hf O O O O O O O O O Hf Hf O O O Hf O Hf Hf O Ba O Ge O O O O O O O Ge Ba O O Ge O O Ge O Ge Ge", "tags": "0101000011100001110111100100111111100110000111000101011000111001111011102221111221112111112212221111212212212112212121122121211112111222112111121111111111111111111111", "positions_angstrom": [[4.026, 0.804, 6.361], [7.548, 1.75, 12.56], [7.85, 9.579, 5.515], [7.971, 6.606, 10.122], [6.425, 9.243, 6.273], [7.815, 1.216, 8.729], [9.622, 6.257, 6.19], [5.628, 2.714, 9.008], [4.514, 7.618, 11.596], [2.648, 2.659, 10.818], [1.57, 5.653, 11.634], [0.784, 2.546, 5.67], [5.471, 4.987, 5.721], [0.204, 5.222, 5.49], [9.85, 6.064, 7.809], [3.667, 6.96, 10.354], [7.213, 2.548, 9.461], [2.118, 9.966, 9.828], [6.724, 6.075, 7.782], [7.162, 5.496, 9.224], [10.408, 4.488, 9.98], [3.479, 3.965, 10.325], [0.491, 4.438, 11.485], [9.876, 7.841, 5.843], [8.093, 5.905, 5.681], [3.976, 2.095, 14.329], [2.8, 4.302, 5.609], [1.184, 4.244, 7.683], [7.637, 7.998, 10.946], [7.512, 2.339, 11.049], [1.448, 6.468, 9.163], [2.144, 1.992, 9.46], [1.37, 1.7, 14.416], [4.725, 4.067, 9.299], [5.741, 5.154, 9.948], [3.598, 0.368, 7.894], [8.024, 10.09, 8.638], [2.078, 6.808, 10.587], [6.074, 7.826, 11.328], [4.524, 2.376, 6.205], [1.084, 0.961, 5.973], [5.212, 10.276, 5.889], [9.383, 9.387, 6.085], [8.928, 9.496, 13.325], [9.804, 4.756, 12.509], [3.728, 1.782, 11.647], [1.238, 4.073, 6.071], [2.177, 0.593, 8.683], [4.113, 4.438, 7.862], [5.104, 3.771, 12.661], [6.049, 7.687, 5.874], [4.084, 6.55, 12.795], [2.629, 0.649, 5.492], [8.022, 9.32, 10.062], [2.513, 2.763, 14.814], [6.734, 9.429, 7.875], [9.28, 9.691, 7.69], [1.032, 0.646, 7.561], [7.87, 4.008, 9.06], [1.335, 3.081, 11.675], [1.526, 8.108, 11.391], [10.432, 10.447, 5.392], [4.257, 4.004, 6.304], [8.364, 9.273, 14.832], [7.983, 2.924, 13.62], [2.341, 9.557, 11.399], [2.615, 9.042, 14.434], [0.467, 5.274, 8.703], [4.69, 2.2, 12.873], [7.42, 5.817, 13.674], [3.883, 9.102, 11.745], [6.55, 6.152, 6.188], [4.923, 10.035, 23.742], [7.389, 8.616, 22.399], [2.373, 10.159, 23.855], [7.266, 6.591, 16.351], [1.835, 0.143, 12.426], [-0.371, 1.532, 21.832], [2.046, 10.505, 17.939], [9.896, 10.187, 23.898], [9.225, 1.612, 23.545], [6.283, 8.471, 18.308], [-0.403, 8.411, 21.784], [8.406, 0.726, 16.905], [8.992, 4.95, 23.412], [6.034, 6.799, 20.25], [2.573, 3.236, 16.318], [3.438, 7.01, 19.821], [0.762, 1.533, 18.195], [-0.355, 5.058, 21.764], [2.484, 6.816, 23.783], [7.413, 4.764, 22.228], [2.178, 3.267, 18.397], [-0.012, 3.275, 23.692], [7.858, 6.642, 23.873], [6.144, 10.22, 22.172], [3.813, 3.337, 19.965], [8.695, 10.397, 19.583], [4.863, 5.144, 21.795], [9.901, 8.632, 19.532], [4.952, 1.56, 21.936], [4.729, 8.53, 19.626], [3.628, 8.499, 23.293], [1.318, 3.271, 22.166], [9.828, 4.872, 19.695], [2.14, 8.526, 21.879], [1.029, 10.222, 22.249], [8.715, 6.902, 19.793], [3.68, 1.312, 23.546], [9.936, 1.511, 19.73], [0.776, 6.601, 19.848], [9.05, 8.291, 23.45], [-0.202, 6.702, 23.754], [5.907, 5.059, 18.373], [2.218, 5.064, 21.938], [6.155, 1.721, 18.695], [5.205, 2.003, 24.554], [4.503, 5.243, 19.753], [8.774, 5.335, 17.875], [8.075, 3.222, 24.254], [6.354, 6.591, 22.356], [2.063, 6.952, 18.261], [7.463, 1.132, 22.824], [8.845, 3.168, 19.787], [3.747, 5.2, 23.447], [7.203, 6.634, 18.393], [3.006, 5.118, 18.246], [0.662, 10.288, 20.252], [0.944, 3.312, 20.145], [2.904, 3.276, 23.616], [1.034, 8.724, 18.313], [2.968, 0.184, 16.25], [3.371, 1.678, 18.217], [4.976, 7.028, 23.73], [2.158, 1.408, 22.024], [1.111, 6.726, 22.185], [7.007, 10.43, 18.158], [5.96, 10.251, 20.163], [5.436, 4.555, 24.234], [5.676, 10.433, 16.612], [4.27, 9.236, 15.868], [3.468, 10.118, 19.488], [4.558, 1.416, 19.806], [6.265, 3.069, 23.314], [8.46, 8.273, 12.324], [1.149, 6.991, 14.018], [5.45, 8.022, 14.651], [4.204, 4.976, 13.557], [8.923, 8.696, 17.621], [0.468, 10.112, 15.942], [0.021, 9.379, 13.49], [3.581, 8.186, 17.444], [2.621, 4.253, 13.938], [6.026, 1.312, 12.932], [4.812, 8.59, 21.676], [10.088, 5.251, 16.741], [5.508, 2.884, 16.601], [8.474, 0.444, 12.713], [0.403, 4.25, 17.918], [1.411, 10.373, 14.255], [0.778, 6.515, 16.571], [9.702, 4.683, 15.132], [6.343, 6.587, 14.945], [5.102, 5.248, 15.033], [9.267, 9.827, 16.282], [8.605, 4.548, 13.772]]}, "run_times": ["melt and quench of 2 cells with the learned potential PET-MAD, 64 runs (166 atoms): 2,185 to 6,612 s each on 4 vCPUs (AMD EPYC, Intel Xeon).", "r²SCAN relaxation, 128 runs (166 atoms): 106 to 1,053 s each on 16 vCPUs (AMD EPYC, Intel Xeon).", "HSE06 single point, 4 runs (166 atoms): 388 to 528 s each on 16 vCPUs (AMD EPYC)."]}